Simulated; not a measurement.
{"series": "Ions by the loss of H from Nb(NtBu)Hₙ, in the gas", "what_changes": "the number of H ligands, n", "about": "These values are gathered from the members' own records, and the series may have further members that aren't given here. A pair of members is compared in the methods that have both. The methods disagree on it if two put it in opposite orders, each by more than any stated margin, and it's otherwise too close to tell if one is within that margin. Signs are counted likewise. A percentage is null where the mean size is within the margin. Agreement between methods doesn't show that they're right.", "quantities": [{"quantity": "the threshold at 0 K of dissociative attachment, with the electron on what is lost, in eV", "methods_and_checks": ["A threshold is the least energy that an electron has to bring for the parts at rest, with no barrier or resonance calculated, and a negative one means that the step gives out energy. Single points in PySCF, in a triple-zeta basis with diffuse functions (quadruple zeta for CCSD(T)), on ωB97X-D3(BJ) structures, with a shared spin–orbit shift and, unless the value is vertical, zero-point energy. A member may never have been made. Each ion has the lowest form that any start reached. Other isomers weren't searched for, and may lie lower. Thresholds of attachment aren't checked against measurements."], "members": [{"member": "e⁻ + Nb(NtBu)H → Nb(NtBu) + H⁻", "ωB97M-V": 2.13, "PBE0-D3(BJ)": 2.1, "r²SCAN-D4": 2.09, "B2GP-PLYP-D3(BJ)": 2.3, "CCSD(T)": 2.13}, {"member": "e⁻ + Nb(NtBu)H2 → Nb(NtBu)H + H⁻", "ωB97M-V": 2.25, "PBE0-D3(BJ)": 2.25, "r²SCAN-D4": 2.24, "B2GP-PLYP-D3(BJ)": 2.44, "CCSD(T)": 2.3}, {"member": "e⁻ + Nb(NtBu)H3 → Nb(NtBu)H2 + H⁻", "ωB97M-V": 2.26, "PBE0-D3(BJ)": 2.33, "r²SCAN-D4": 2.3, "B2GP-PLYP-D3(BJ)": 2.52, "CCSD(T)": 2.36}], "agreement": {"margin": 0.05, "all methods": {"on_each_member's_sign": {"agree": 3, "disagree": 0}, "on_each_pair's_order": {"agree": 2, "disagree": 0, "too_close_to_tell": 1}}, "PBE0-D3(BJ) against ωB97M-V": {"on_each_member's_sign": {"agree": 3, "disagree": 0}, "on_each_pair's_order": {"agree": 2, "disagree": 0, "too_close_to_tell": 1}, "mean_difference": 0.0133, "mean_absolute_difference_as_percent_of_the_mean_size": 1.5, "mean_absolute_difference_in_changes_between_members_as_percent_of_their_mean_size": 76.9}, "r²SCAN-D4 against ωB97M-V": {"on_each_member's_sign": {"agree": 3, "disagree": 0}, "on_each_pair's_order": {"agree": 2, "disagree": 0, "too_close_to_tell": 1}, "mean_difference": -0.00333, "mean_absolute_difference_as_percent_of_the_mean_size": 1.4, "mean_absolute_difference_in_changes_between_members_as_percent_of_their_mean_size": 61.5}, "B2GP-PLYP-D3(BJ) against ωB97M-V": {"on_each_member's_sign": {"agree": 3, "disagree": 0}, "on_each_pair's_order": {"agree": 2, "disagree": 0, "too_close_to_tell": 1}, "mean_difference": 0.207, "mean_absolute_difference_as_percent_of_the_mean_size": 9.3, "mean_absolute_difference_in_changes_between_members_as_percent_of_their_mean_size": 69.2}, "CCSD(T) against ωB97M-V": {"on_each_member's_sign": {"agree": 3, "disagree": 0}, "on_each_pair's_order": {"agree": 2, "disagree": 0, "too_close_to_tell": 1}, "mean_difference": 0.05, "mean_absolute_difference_as_percent_of_the_mean_size": 2.3, "mean_absolute_difference_in_changes_between_members_as_percent_of_their_mean_size": 76.9}}}, {"quantity": "the threshold at 0 K of dissociative ionisation, in eV", "methods_and_checks": ["A threshold is the least energy that an electron has to bring for the parts at rest, with no barrier or resonance calculated, and a negative one means that the step gives out energy. Single points in PySCF, in a triple-zeta basis with diffuse functions (quadruple zeta for CCSD(T)), on ωB97X-D3(BJ) structures, with a shared spin–orbit shift and, unless the value is vertical, zero-point energy. A member may never have been made. Each ion has the lowest form that any start reached. Other isomers weren't searched for, and may lie lower. The check that follows covers only the members that are marked as within it. On 16 measured thresholds of dissociative ionisation (of halomethanes, three hydrides and three carbonyls), ωB97M-V is off by a mean of 0.25 eV (2.1%), which passes the limit of 3% that was set beforehand, as do its trends."], "members": [{"member": "e⁻ + Nb(NtBu)H → Nb(NtBu)⁺ + H + 2 e⁻", "ωB97M-V": 9.15, "PBE0-D3(BJ)": 9.16, "r²SCAN-D4": 9.24, "B2GP-PLYP-D3(BJ)": 9.2, "CCSD(T)": 9.32}, {"member": "e⁻ + Nb(NtBu)H2 → Nb(NtBu)H⁺ + H + 2 e⁻", "ωB97M-V": 9.52, "PBE0-D3(BJ)": 9.41, "r²SCAN-D4": 9.54, "B2GP-PLYP-D3(BJ)": 9.41, "CCSD(T)": 9.56}, {"member": "e⁻ + Nb(NtBu)H3 → Nb(NtBu)H2⁺ (rearranged) + H + 2 e⁻", "note": "Nb(NtBu)H2⁺ has 1 new Nb–C contact at a bonding distance (2.51 Å), 1 new Nb–H contact at a bonding distance (2.14 Å) and 1 new N–H contact at a bonding distance (1.02 Å). So this value isn't comparable with an intact ion's. The methods disagree on the spin of Nb(NtBu)H2⁺: the singlet is lower in B2GP-PLYP-D3(BJ), by up to 0.32 eV. The relaxed Nb(NtBu)H2⁺ is taken as the triplet in every method. ωB97M-V is 0.39 eV from CCSD(T) for this value, so the main value is unsure.", "ωB97M-V": 9.89, "PBE0-D3(BJ)": 9.74, "r²SCAN-D4": 9.99, "B2GP-PLYP-D3(BJ)": 10.22, "CCSD(T)": 10.28}], "agreement": {"margin": 0.05, "all methods": {"on_each_member's_sign": {"agree": 3, "disagree": 0}, "on_each_pair's_order": {"agree": 3, "disagree": 0}}, "PBE0-D3(BJ) against ωB97M-V": {"on_each_member's_sign": {"agree": 3, "disagree": 0}, "on_each_pair's_order": {"agree": 3, "disagree": 0}, "mean_difference": -0.0833, "mean_absolute_difference_as_percent_of_the_mean_size": 0.9, "mean_absolute_difference_in_changes_between_members_as_percent_of_their_mean_size": 21.6}, "r²SCAN-D4 against ωB97M-V": {"on_each_member's_sign": {"agree": 3, "disagree": 0}, "on_each_pair's_order": {"agree": 3, "disagree": 0}, "mean_difference": 0.07, "mean_absolute_difference_as_percent_of_the_mean_size": 0.7, "mean_absolute_difference_in_changes_between_members_as_percent_of_their_mean_size": 10.8}, "B2GP-PLYP-D3(BJ) against ωB97M-V": {"on_each_member's_sign": {"agree": 3, "disagree": 0}, "on_each_pair's_order": {"agree": 3, "disagree": 0}, "mean_difference": 0.09, "mean_absolute_difference_as_percent_of_the_mean_size": 1.7, "mean_absolute_difference_in_changes_between_members_as_percent_of_their_mean_size": 59.5}, "CCSD(T) against ωB97M-V": {"on_each_member's_sign": {"agree": 3, "disagree": 0}, "on_each_pair's_order": {"agree": 3, "disagree": 0}, "mean_difference": 0.2, "mean_absolute_difference_as_percent_of_the_mean_size": 2.1, "mean_absolute_difference_in_changes_between_members_as_percent_of_their_mean_size": 47.3}}}, {"quantity": "the threshold at 0 K of dissociative attachment, with the electron on what remains, in eV", "methods_and_checks": ["A threshold is the least energy that an electron has to bring for the parts at rest, with no barrier or resonance calculated, and a negative one means that the step gives out energy. Single points in PySCF, in a triple-zeta basis with diffuse functions (quadruple zeta for CCSD(T)), on ωB97X-D3(BJ) structures, with a shared spin–orbit shift and, unless the value is vertical, zero-point energy. A member may never have been made. Each ion has the lowest form that any start reached. Other isomers weren't searched for, and may lie lower. Thresholds of attachment aren't checked against measurements."], "members": [{"member": "e⁻ + Nb(NtBu)H → Nb(NtBu)⁻ + H", "note": "In the reference determinant of CCSD(T), Nb(NtBu)⁻ is a mixture of spins (⟨S²⟩ is 2.29, against 2.00 for a pure triplet), which makes CCSD(T) and B2GP-PLYP-D3(BJ) less sure.", "ωB97M-V": 1.97, "PBE0-D3(BJ)": 1.98, "r²SCAN-D4": 2.07, "B2GP-PLYP-D3(BJ)": 2.04, "CCSD(T)": 1.79}, {"member": "e⁻ + Nb(NtBu)H2 → Nb(NtBu)H⁻ + H", "note": "The doublet of Nb(NtBu)H⁻ lies too close to its quartet to be sure of its spin.", "ωB97M-V": 2.2, "PBE0-D3(BJ)": 2.06, "r²SCAN-D4": 2.14, "B2GP-PLYP-D3(BJ)": 2.31, "CCSD(T)": 2.21}, {"member": "e⁻ + Nb(NtBu)H3 → Nb(NtBu)H2⁻ + H", "ωB97M-V": 1.88, "PBE0-D3(BJ)": 1.85, "r²SCAN-D4": 1.95, "B2GP-PLYP-D3(BJ)": 2.12, "CCSD(T)": 2.01}], "agreement": {"margin": 0.05, "all methods": {"on_each_member's_sign": {"agree": 3, "disagree": 0}, "on_each_pair's_order": {"agree": 2, "disagree": 1}}, "PBE0-D3(BJ) against ωB97M-V": {"on_each_member's_sign": {"agree": 3, "disagree": 0}, "on_each_pair's_order": {"agree": 3, "disagree": 0}, "mean_difference": -0.0533, "mean_absolute_difference_as_percent_of_the_mean_size": 3.0, "mean_absolute_difference_in_changes_between_members_as_percent_of_their_mean_size": 46.9}, "r²SCAN-D4 against ωB97M-V": {"on_each_member's_sign": {"agree": 3, "disagree": 0}, "on_each_pair's_order": {"agree": 3, "disagree": 0}, "mean_difference": 0.0367, "mean_absolute_difference_as_percent_of_the_mean_size": 3.8, "mean_absolute_difference_in_changes_between_members_as_percent_of_their_mean_size": 50.0}, "B2GP-PLYP-D3(BJ) against ωB97M-V": {"on_each_member's_sign": {"agree": 3, "disagree": 0}, "on_each_pair's_order": {"agree": 2, "disagree": 1}, "mean_difference": 0.14, "mean_absolute_difference_as_percent_of_the_mean_size": 6.9, "mean_absolute_difference_in_changes_between_members_as_percent_of_their_mean_size": 53.1}, "CCSD(T) against ωB97M-V": {"on_each_member's_sign": {"agree": 3, "disagree": 0}, "on_each_pair's_order": {"agree": 2, "disagree": 1}, "mean_difference": -0.0133, "mean_absolute_difference_as_percent_of_the_mean_size": 5.3, "mean_absolute_difference_in_changes_between_members_as_percent_of_their_mean_size": 96.9}}}]}